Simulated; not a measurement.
{"formula": "Sr2CeCrO6", "space_group": "P2_1/c", "property": "magnetocrystalline anisotropy and orbital moments", "method": {"name": "r²SCAN with spin–orbit coupling, in the projected form, by second variation, without the spins' canting", "program": "dft", "known_error": "Our tests hardly cover such a crystal, and so don't give its error. r²SCAN has no unique form for spins that can tilt. On 60 random magnets with small cells, in the DFT code but with older PAW data and coarser k-meshes, the spin–orbit part in its multicollinear form, which we trust less, differed from the projected form's by a median of 21%, and had the other sign for 6."}, "notes": ["The anisotropy is for 0 K, and includes the dipolar energy. We haven't tested the orbital moments against measurements.", "An element's sites are numbered as they come in the structure.", "The remaining notes are on the crystal's structure and ground state.", "r²SCAN+U can choose the wrong magnetic order, or give one to a crystal that really has none."], "caution": "Some of these results are doubtful; see the notes after them.", "values": {"anisotropy_constant_MJ_per_m3": 0.18, "anisotropy_energy_meV_per_magnetic_atom": 0.16, "easy_axis": "[1 0 0.93]", "hard_axis": "[1 0 −0.04]", "direction_is_clear_of_the_known_error": null, "spin_magnetisation_T": 0.17, "orbital_moments_μB": {"spins along [1 0 0.93]": {"Ce": -0.011, "Cr": -0.048, "O1": 0.002}, "spins along b": {"Ce": -0.009, "Cr": -0.031, "O1": -0.001}}}, "structure": {"cell": {"a": 5.79, "b": 5.774, "c": 9.939, "beta": 125.34}, "sites": [["Sr", "4e", 0.2595, 0.0269, 0.7515], ["Ce", "2a", 0, 0, 0], ["Cr", "2d", 0.5, 0, 0.5], ["O", "4e", 0.2012, 0.0138, 0.2713], ["O", "4e", 0.2732, 0.7104, 0.0383], ["O", "4e", 0.3389, 0.2408, 0.0379]], "relaxed_in": "r²SCAN+U (U = 1 eV on Ce and 1 eV on Cr)", "starting_structure": "a calculated one from the Alexandria database"}, "ground_state": {"method": "r²SCAN+U", "program": "dft", "energy_above_hull_meV_per_atom": 71, "magnetic_order": "ferromagnetic"}, "notes_on_the_results": {"notes": ["These values may be far off, even in sign, since it is an insulator whose Cr has 2 of one spin's d orbitals, and none of the other's, over 80% full.", "Spin–orbit coupling is added to the collinear state by second variation. In r²SCAN the spin moments within atomic spheres are Ce 0.04, Cr 1.65 μB. This calculation leaves out the U, so its moments and gap differ from the ground state's. Without spin–orbit coupling, and on a rough k-mesh, the gap is about 0.6 eV.", "The easiest direction comes out as [1 0 0.93]. Spins along b cost 0.156 meV per magnetic atom more, and along [1 0 −0.04], the hardest, 0.191. The barrier between the first two is K = 0.185 MJ/m³. In our tests on insulators semilocal functionals have missed by as much as this K, so which direction is easiest is in some doubt.", "In meV per magnetic atom, the energy along b less that along [1 0 0.93] is made of +0.158 from spin–orbit coupling in second variation and −0.002 from the dipolar fields between the atoms (without a sample's shape). Half the change in each element's spin–orbit energy is Sr −0.011, Ce +0.040, Cr +0.125, O +0.004. That splits what two elements cause together equally between them, and would add up to the first part if second order were exact.", "Orbital moments are means over a site's atoms, projected on orthogonalised (Löwdin) atomic orbitals, in second variation, and positive where parallel to the atom's spin.", "The anisotropy field 2|K|/M would be 2.70 T and the hardness 2.80, but no field, magnetic hardness or energy product is given as a value where μ₀M is under 0.2 T.", "The dipolar part is summed over the spin density of the run without spin–orbit coupling. It leaves out each atom's field on itself, taking an atom to be all the points that lie nearest to it. With touching spheres as the atoms, it would be −0.003 meV per magnetic atom, in place of −0.002.", "In its projected form, r²SCAN sees the spin density only along the direction that is being tested, so a tilt of the spins away from that direction has no exchange field. Symmetry lets the spins cant when they lie along some of these directions. The projected form leaves out the energy of that canting, which can exceed the whole anisotropy, and reverse its sign. Second variation in the multicollinear form, which includes canting but can also give an ion a false anisotropy, above all one of spin ½, would make the whole energy along b less that along [1 0 0.93] +0.035 meV per magnetic atom, in place of +0.156.", "The finest k-mesh has 600 points, with a smearing of 0.05 eV. The directions are compared by their free energies at that smearing. The PAW data and the cutoff, of 594 eV, are the defaults of the DFT code.", "The remaining notes are on the crystal's structure and ground state.", "Learned potentials relaxed some other structures of this formula and put them higher, and DFT didn't calculate them, so one may still be lower.", "In our tests on oxides of tetravalent or pentavalent Cr, so narrow a gap in r²SCAN with a U was typically a quarter of HSE06's. So it may be several times too narrow, though the only one that we could set against measurement was too wide."]}, "run_times": {"this_property": ["r²SCAN single point (20 atoms, 75 k-points, spin-polarised): 2.2 min on 4 vCPUs (Intel Xeon).", "NumPy and SciPy, dipolar sum over the spin density: 40 s on 4 vCPUs (Intel Xeon).", "r²SCAN single point with force-theorem magnetic anisotropy, continued from the converged state, 2 runs (20 atoms, 75 k-points, 600-point k-mesh for the non-self-consistent bands, spin-polarised): 24 to 26 min each on 4 vCPUs (Intel Xeon).", "Together these used 3.5 vCPU-hours."]}}